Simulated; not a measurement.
{"formula": "Sr6CaZr(BO3)6", "space_group": "R-3", "property": "point defect", "of": {"defect": "interstitial H"}, "method": {"name": "r²SCAN supercell at one k-point, searched from several starting structures in PBEsol, corrected for its size, and set against HSE06's band edges", "program": "VASP 6.6.1, with our DFT code for the band edges and the permittivity, and pydefect 0.10.1 for the correction", "known_error": "Hydrogen's levels were 0.07 eV from measured ones on average in eight semiconductors, though in wide gaps it came out deep where a shallow state is also seen; formation energies were 0.5 eV off for Schottky and Frenkel pairs, nearly all in halides, and a like calculation of neutral oxygen vacancies was 0.8 eV off."}, "notes": ["Charges from +1 to −1 were calculated, in a supercell of 128 atoms whose images lie 12.3 Å apart. There, at one mean-value k-point, away from Γ, VASP relaxed eleven defect structures with PBEsol, and then, with r²SCAN, the best at each charge that the defect held. A relaxation stops, often at its first step in the second functional, once it is predicted to gain under 4 meV more in the first or 8 meV in the second, and that gain is counted. One that runs out of steps may have up to 50 meV left. The size correction (after Kumagai and Oba) uses a static permittivity of 11.7 to 12.0 by axis.", "Only its likeliest places were calculated, so a lower one may have been missed. Only the nearest neighbours are listed, so longer bonds may be left out. HSE06 often makes so wide a gap too narrow, by a few tenths of an eV or, in the widest, by over 2 eV, so levels may lie further from one edge or both than is given, and one just inside the true gap may be missed. The edges' error also passes into the formation energies of charged states, and of those with a shallow or localised carrier.", "The remaining notes are on the crystal's structure and ground state.", "The gap in r²SCAN is typically 20 to 30% too narrow, by our tests."], "structure": {"cell": {"a": 12.298, "c": 9.349}, "sites": [["Sr", "18f", 0.0365, 0.4664, 0.3133], ["Ca", "3a", 0, 0, 0], ["Zr", "3b", 0, 0, 0.5], ["B", "18f", 0.0598, 0.1968, 0.2371], ["O", "18f", 0.006, 0.264, 0.1906], ["O", "18f", 0.0353, 0.8673, 0.1531], ["O", "18f", 0.0449, 0.1601, 0.3819]], "relaxed_in": "r²SCAN", "starting_structure": "a calculated one from the Materials Cloud three-dimensional crystals database, as copied in the data set Massive Atomic Diversity"}, "values": {"host_band_gap_eV": 6.08, "stable_charges": [1, -1], "transition_levels": [{"charges": "+1/-1", "above_valence_band_eV": 3.71, "below_conduction_band_eV": 2.38}], "formation_energy_with_fermi_level_at_valence_band_top_eV": {"+1": -1.69, "-1": 5.72}, "formation_energy_with_fermi_level_in_mid_gap_eV": 1.35, "growth_for_these_energies": {"favours_the_defect": "most", "chemical_potentials_from_elements_at_0_K_eV": {"H": -0.71}, "in_equilibrium_with": ["H₂ gas at 1000 K and 1 bar"]}}, "ground_state": {"method": "r²SCAN", "program": "our DFT code", "energy_above_hull_meV_per_atom": 0, "magnetic_order": "none"}, "notes_on_the_results": {"notes": ["Aligned by the mean electrostatic potential, HSE06's valence-band top lies 0.84 eV below r²SCAN's, and its conduction-band bottom 0.39 eV above r²SCAN's, whose gap is 4.85 eV with the supercell's settings. Unless it is said below, a deep level stays put while those edges move, so its depth changes by that edge's shift.", "The level (+1/−1) takes more than one electron at once (negative U), and there the charge 0 lies 1.48 eV higher.", "At a charge of +1, it has 1 O at 1.01 Å. At a charge of −1, it has 1 B at 1.29 Å.", "With the Fermi level at the valence-band top, the formation energy is 3.49 eV at a charge of 0. By these runs that charge is never stable.", "H₂ is taken as no richer than at 1000 K and 1 bar, and all else is at 0 K. Steam and hydrogen's other gaseous compounds are counted only as solids at 0 K, so in a crystal that hydrogen reduces easily the true formation energy is higher. With the Fermi level less than 1.69 eV above the valence-band top, or less than 0.37 eV below the conduction-band bottom, its energy is below zero, so it would form until it had pushed the Fermi level back."]}, "run_times": {"this_property": ["Our DFT code, r²SCAN single point (32 atoms, 3×3×3 k-mesh): 9 s on 4 vCPUs (Intel Xeon 6975P-C).", "Our DFT code, HSE06 single point with band energies (32 atoms, 3×3×3 k-mesh, bands at 1 k-point): 1.8 min on 16 vCPUs (AMD EPYC).", "Our DFT code, r²SCAN single point with band energies (32 atoms, 54 k-points, bands at 4 k-points): 10 s on 16 vCPUs (AMD EPYC).", "Our DFT code, r²SCAN DFPT Γ-point phonons, permittivity and Born charges with their ground state (32 atoms, 3×3×3 k-mesh, further k-points of its own for the field's response): 59 s on 16 vCPUs (AMD EPYC).", "pydefect, finite-size charge corrections, 11 runs: 2 to 3 s each on 4 vCPUs, summing to 28 s.", "Its runs, timed or not, include those on the perfect crystal, and any on an element, but not those behind its hull of competing phases."]}}